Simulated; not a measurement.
{"formula": "AuSnSbTe3", "space_group": "P2_1/m", "property": "electric field gradients and quadrupole couplings", "method": {"name": "r²SCAN+rVV10", "program": "dft", "known_error": "These runs use's own PAW data, which differ from the ground state's."}, "notes": ["The gradients are for atoms at rest. Vzz is the tensor's principal value of largest size. A coupling is the size of eQVzz/h, for the isotope's tabulated quadrupole moment Q (Stone, IAEA, INDC(NDS)-0833, 2021). A site's number counts its element's sites in the structure's order.", "Spin–orbit coupling is left out, which can move the gradients at and beside Au, Sn, Sb and Te. In our tests it moved some heavy elements' by next to nothing, and Bi's in Bi₂Se₃ by over half.", "The remaining notes are on the crystal's structure and ground state.", "Without spin–orbit coupling, a narrow gap in r²SCAN+rVV10 of a compound of Sb, Te, Hg or Tl can be too wide as well as too narrow."], "caution": "Some of these results are doubtful; see the notes after them.", "structure": {"cell": {"a": 8.457, "b": 4.308, "c": 10.024, "beta": 101.34}, "sites": [["Au", "2e", 0.0767, 0.25, 0.082], ["Sn", "2e", 0.1768, 0.25, 0.804], ["Sb", "2e", 0.6659, 0.25, 0.638], ["Te", "2e", 0.0777, 0.25, 0.3579], ["Te", "2e", 0.5869, 0.25, 0.3426], ["Te", "2e", 0.7152, 0.25, 0.9688]], "relaxed_in": "r²SCAN+rVV10", "starting_structure": "a calculated one from the Alexandria database"}, "values": {"sites": {"Au": {"Vzz_1e21_V_per_m2": -9.09, "asymmetry": 0.96, "Vzz_axis": "along c (towards a neighbouring Te)", "isotope": "197Au", "quadrupole_coupling_size_MHz": 120, "highest_NQR_line_MHz": 68.7}, "Sn": {"Vzz_1e21_V_per_m2": 6.11, "asymmetry": 0.69}, "Sb": {"Vzz_1e21_V_per_m2": 1.55, "asymmetry": 0.94, "isotope": "121Sb", "quadrupole_coupling_size_MHz": 20.4, "highest_NQR_line_MHz": 5.44}, "Te1": {"Vzz_1e21_V_per_m2": -5.84, "asymmetry": 0.29}, "Te2": {"Vzz_1e21_V_per_m2": 12.3, "asymmetry": 0.18}, "Te3": {"Vzz_1e21_V_per_m2": 18.3, "asymmetry": 0.86}}}, "ground_state": {"method": "r²SCAN+rVV10", "program": "dft", "energy_above_hull_meV_per_atom": 84, "magnetic_order": "none"}, "notes_on_the_results": {"notes": ["By Löwdin's projections in the DFT code, Au's d orbitals hold 9.73 electrons, and dxy + dx²−y² − (dxz + dyz)/2 − dz² is +0.02, with z along the axis of Vzz. These counts move charge from anions to cations, so they compare only between sites with like neighbours, and to about 0.03 electron. A positive imbalance makes Vzz more positive, but uneven p orbitals, which aren't counted, often outweigh it.", "The gradient at Au is less sure than the known error says. Those of linear gold(I) were 11 to 38% too small, and those of square-planar gold(III) up to 1.9 mm/s off, most of all where the measured one is near zero.", "Where the asymmetry is near 1, Vzz's sign and axis say little."]}, "run_times": {"this_property": ["r²SCAN+rVV10 single point with electric field gradients (12 atoms, 120 k-points): 39 s on 4 vCPUs (Intel Xeon).", "r²SCAN+rVV10 single point (12 atoms, 120 k-points): 17 s on 16 vCPUs (AMD EPYC).", "Together these used 7.1 vCPU-minutes."]}}